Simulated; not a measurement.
{"material": "amorphous Si₈₄B₁₀Ba₆ oxynitride with 68% N", "nominal_atomic_percent": {"B": 4.15, "Ba": 2.49, "N": 39.79, "O": 18.72, "Si": 34.85}, "how_its_cells_were_made": "The learned potential PET-MAD-S 1.6 cooled 6 melts of about 100 atoms (starting temperature 4000 to 4300 K) at 110 to 120 K/ps, with its pressure corrected to DFT's, to 45% of their starting temperature, and then to 300 K in a few ps. VASP, in r²SCAN+rVV10 without spin, then relaxed each glass's atoms and volume at 0 K. Springs kept the hot anions from pairing. So fast a quench leaves more disorder than a real glass has, and the composition may really crystallise or unmix.", "caution": "Some of these results are doubtful; see the notes after them.", "cell": "Number 6 of 6. One cell's values scatter about the glass's.", "atoms_in_the_cell": {"B": 4, "Ba": 2, "N": 40, "O": 18, "Si": 35}, "structure": {"method": "A learned potential's quench, last relaxed in r²SCAN+rVV10 by our DFT code.", "cubic_cell_side_angstrom": 10.721, "positions_angstrom": {"B": [[5.91, 10.35, 3.76], [1.07, 9.7, 1.26], [9.39, 8.71, 5.48], [8.54, 10.26, 4.0]], "Ba": [[6.8, 7.42, 4.86], [7.1, 2.96, 8.61]], "N": [[10.69, 10.05, 2.1], [6.8, 5.59, 7.23], [7.08, 6.75, 9.95], [3.73, 1.18, 2.14], [8.95, 8.6, 9.76], [5.4, 6.88, 1.41], [1.99, 4.67, 4.08], [10.3, 0.98, 6.14], [3.89, 2.94, 5.08], [7.67, 2.05, 5.98], [2.14, 9.34, 2.18], [4.54, 8.52, 6.12], [7.12, 4.68, 1.15], [5.14, 9.44, 2.97], [4.42, 9.57, 0.66], [0.78, 1.95, 8.71], [5.48, 0.94, 4.22], [0.66, 9.56, 10.59], [7.19, 10.1, 4.51], [9.93, 4.98, 1.85], [3.78, 2.92, 10.43], [1.65, 0.06, 7.22], [9.53, 9.19, 4.22], [4.95, 3.82, 3.1], [9.77, 10.37, 8.45], [8.9, 0.75, 3.32], [0.59, 5.0, 8.56], [2.77, 8.23, 9.55], [4.27, 4.08, 7.7], [8.84, 7.16, 1.46], [0.32, 7.71, 8.32], [10.06, 3.2, 4.68], [2.89, 0.44, 9.99], [4.45, 5.74, 5.43], [2.97, 5.53, 9.75], [9.04, 8.21, 6.62], [0.45, 7.25, 3.14], [10.1, 2.33, 1.89], [2.55, 6.68, 7.22], [0.75, 6.73, 0.2]], "O": [[9.64, 3.46, 10.06], [0.4, 6.14, 5.8], [4.86, 6.67, 8.25], [7.49, 5.45, 3.42], [7.61, 2.98, 3.13], [3.52, 1.75, 7.64], [7.04, 9.01, 0.92], [6.02, 0.1, 6.83], [4.75, 9.73, 8.69], [6.68, 8.38, 7.72], [1.14, 4.0, 0.36], [9.09, 0.44, 0.33], [1.27, 9.78, 4.74], [5.48, 4.79, 9.93], [1.71, 3.42, 6.42], [1.6, 1.67, 4.55], [9.51, 3.21, 7.46], [2.51, 7.29, 4.6]], "Si": [[3.5, 7.27, 5.87], [2.31, 1.08, 8.47], [1.26, 6.28, 4.35], [1.13, 0.43, 5.56], [3.49, 1.55, 0.45], [1.09, 8.08, 9.86], [10.61, 3.43, 8.67], [0.09, 0.67, 7.71], [8.33, 5.6, 1.96], [9.29, 2.36, 6.03], [6.1, 5.82, 0.33], [9.78, 10.04, 10.12], [1.34, 5.31, 10.14], [6.59, 4.17, 2.74], [4.03, 4.22, 9.5], [3.69, 9.62, 9.88], [7.97, 7.89, 0.17], [10.33, 3.64, 0.86], [3.3, 6.86, 8.73], [5.17, 5.33, 6.96], [3.68, 10.05, 2.15], [4.47, 2.12, 3.6], [5.55, 8.54, 1.45], [9.72, 0.65, 1.84], [3.81, 4.51, 4.34], [0.58, 9.1, 3.4], [0.87, 6.34, 7.38], [5.4, 9.36, 7.26], [6.6, 6.87, 8.33], [6.69, 0.79, 5.5], [1.13, 3.26, 4.85], [9.6, 8.63, 8.13], [3.32, 3.03, 6.68], [10.52, 6.64, 1.64], [9.15, 2.47, 3.36]]}}, "density": {"method": "The volume that VASP's r²SCAN+rVV10 gave after the learned potential's quench.", "known_error": "It was 4% from the measured density (root mean square) in 45 oxide glasses and dense films.", "g_per_cm3": 2.9}, "thermal_conductivity": {"method": "Calculated by the harmonic theory of Allen and Feldman, in r²SCAN+rVV10 without spin, by our plane-wave PAW DFT code. That relaxed the cell's atoms again at its volume, to 0.003 eV/Å, and found its force constants by perturbation theory, at 500 eV and Γ. They were interpolated to 4×4×4 wavevectors, with the long-ranged forces of the Born charges. A mode's diffusivity sums its couplings to the others by the heat flux, and we gave that sum's delta function a Gaussian's standard deviation of 1.8 meV, which is four spacings of the lower half of the modes. The modes have Bose–Einstein statistics, and the structure is frozen at every temperature. Anharmonicity, the long free paths of sound waves, any electrons' heat and a film's interfaces are left out.", "known_error": "It usually reads low, and it failed its check on films. For about 55 bulk oxide glasses at room temperature, it gave a median 0.8 of the measured value, and 0.65 to 1.1 for eight in ten. About a quarter of those were measured as diffusivities, which we multiplied by our own heat capacities. For 19 oxide and nitride films the median was 0.8 too, but that range was 0.5 to 1.6, and it predicted the changes between one laboratory's films no better than assuming none. In–Zn and In–Ga–Zn oxides read 0.45 to 0.75, and no oxide of Hf or Zr could be checked. Other temperatures are nearly unchecked, and the cold values can be much lower still, as Si₃N₄'s was at 100 K.", "at_300_k_w_per_m_k": 0.973, "along_x_y_and_z_at_300_k_w_per_m_k": [0.904, 1.02, 0.997], "by_temperature_w_per_m_k": {"100 K": 0.367, "150 K": 0.582, "200 K": 0.749, "250 K": 0.876, "300 K": 0.973, "400 K": 1.11, "500 K": 1.19, "600 K": 1.24}}, "dielectric_response": {"method": "Perturbation theory in r²SCAN+rVV10 by our DFT code, on a shifted 2×2×2 mesh, with the ions' part from the harmonic modes at Γ. One soft mode can dominate that part in a cell.", "known_error": "These weren't themselves checked against measurements. In 356 oxide cells both constants were a median 2% above those of a method in VASP, whose static constant erred by about 25% against measured oxides. That one was 1.6 to 1.8 times too high for five of nine films with much La or Zr, and only 0.4 to 0.6 of the four highest measured constants, those of Nb₂O₅, SrTa₂O₆, LaLuO₃ and a bismuth borate.", "electronic_dielectric_constant": 3.37, "static_dielectric_constant": 7.17, "mean_born_charges_e": {"B": 1.9, "Ba": 2.7, "N": -2.25, "O": -1.91, "Si": 3.17}}, "notes_on_the_results": {"caution": ["In this cell, as last relaxed in r²SCAN+rVV10 by our DFT code, boron has only two neighbours within 2 Å at 1 of 4 sites. The learned potential's fast quench often leaves such atoms, which a real glass needn't have. In r²SCAN+rVV10, cells with them typically have a harmonic mode at 1,800 to 2,100 cm⁻¹, which cells without them lack."]}, "run_times": ["r²SCAN+rVV10 relaxation, perturbation theory with a field and Allen–Feldman sums in our DFT code (99 atoms): 314 s on 16 vCPUs (AMD EPYC)."]}